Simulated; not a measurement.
{"title": "HF breaking the Ge–Si dimer bond of (*Si)₂(*SiF)GeF, on Si₀.₅Ge₀.₅(100)-(2×1), with one F on each dimer atom, at site 3", "sort": "cleavage of a dimer bond", "process": "chemical etching, by neutral molecules or atoms in a vacuum, with no ions, light or solvent", "equation": "(*Si)₂(*SiF)GeF + HF(g) → (*Si)₂GeF₂ + *SiHF", "notation": "A star marks an atom that is bound to the rest of the solid, a dot a dangling bond, and (g) one molecule or atom in the gas.", "surface": "Si₀.₅Ge₀.₅(100)-(2×1), with one F on each dimer atom. It was made from the H-ended face, with F in place of each H.", "molecules": ["HF, hydrogen fluoride"], "series": [{"series": "A molecule breaks one of a surface atom's bonds (the proton's relay: none; the surface: Si₀.₅Ge₀.₅(100)-(2×1), with one F on each dimer atom; the site: 3; the bond: to *SiF (a dimer bond); the atom's end groups: F; the atom's bonds to the solid: 3)", "what_changes": "the etchant", "here": "HF"}, {"series": "A molecule breaks one of a surface atom's bonds (the etchant: HF; the proton's relay: none; the surface: Si₀.₅Ge₀.₅(100)-(2×1), with one F on each dimer atom; the site: 3; the atom's end groups: F; the atom's bonds to the solid: 3; the kind of bond: one to the solid)", "what_changes": "the bond", "here": "to *SiF (a dimer bond)"}, {"series": "A molecule breaks one of a surface atom's bonds (the etchant: HF; the proton's relay: none; the atom's end groups: F; the atom's bonds to the solid: 3; the kind of bond: one to the solid)", "what_changes": "the surface and its site, and where an atom has unlike bonds the one that breaks", "here": "Si₀.₅Ge₀.₅(100)-(2×1), with one F on each dimer atom; site 3; (*Si)₂(*SiF)GeF; bond to *SiF (a dimer bond)"}, {"series": "A molecule breaks one of a surface atom's bonds (the etchant: HF; the proton's relay: none; the surface: Si₀.₅Ge₀.₅(100)-(2×1), with one F on each dimer atom; the site: 3; the atom's end groups at first: F; the kind of bond: one to the solid; the earlier steps' gas: F₂)", "what_changes": "the number of earlier steps on that atom, and where an atom has unlike bonds the one that breaks", "here": "0, (*Si)₂(*SiF)GeF, bond to *SiF (a dimer bond)"}, {"series": "A molecule breaks one of a surface atom's bonds (the etchant: HX; the proton's relay: none; the surface: Si₀.₅Ge₀.₅(100)-(2×1), with one X on each dimer atom; the site: atom 50, (*Si)₂(*SiX)GeX; the bond: to *SiX (a dimer bond); the atom's end groups: X; the atom's bonds to the solid: 3)", "what_changes": "the halogen X", "here": "F"}], "method": {"slab": "The slab was cut from the bulk crystal, with 7 atomic layers and an H-capped back. The lowest 2 layers and their H are held. For this record DFT relaxed all but the 32 held atoms of the slab's 80 (Ge₂₈Si₂₈H₁₆F₈), in a periodic cell of 11.07 by 11.07 Å at 90° (1.22 nm²) that is 25 Å high.", "dft": "Plane-wave PAW DFT, with a cutoff of 570 eV (around which the plane waves fade out), a 2×2 mesh of k-points shifted from Γ by 0.5 and 0.5 of a step, Gaussian smearing of 0.01 eV and a dipole correction. Each gas is one molecule in a box, at the same cutoff. Structures were converged on r²SCAN+rVV10's own forces, to 0.03 eV/Å unless a doubt says otherwise, by our optimiser, in which a learned potential only chooses the next point. Each energy is then a single point with a search for lower electronic states, magnetic ones included. The values in HSE06-D3(BJ), rev-vdW-DF2, RPBE and ωB97M-V are such single points on r²SCAN+rVV10's structures, and not those methods' own minima or saddles. RPBE has no dispersion term, so can put a state that dispersion binds, as it does a large adsorbed molecule, far too high.", "search": "Paths were searched with the potential PET-MAD (PET-MAD-S 1.6, learned from r²SCAN without spin), with D3(BJ) added. From 1 choice of reacting atoms it relaxed 101 poses with the bonds half made, tried to climb from 7 of them to saddles, and drove the bonds from 10 other starts, and found 12 paths, repeats included. 2 of the lowest paths were then tried in DFT. The record gives one that runs downhill from the gas if there is one, and otherwise the lowest, preferring those without side reactions. Each saddle has a negative curvature in DFT, and was followed down on both sides. A lower path, or another reaction altogether, may exist. Any barrier between the gas and the path's start wasn't searched for in DFT. Beside those counts, a second search from 24 new starts, with another learned potential, offered DFT one further path. The lowest product was also sought by a second search, from new starts. DFT also relaxed an adsorbed form that an earlier search had met on this surface, for this step or another. That gave the adsorbed complex.", "zero_point_terms": "They are harmonic, from the vibrations of 10 atoms at and around the reacting bonds, with all the others held.", "warnings": "The optimiser's points go through the program's interface for dynamics, which can warn of a trajectory's energy whenever the search jumps to an unrelated structure. A real change of electronic state at a given structure shows against its single point, and is then listed as a doubt."}, "known_errors": ["Where 17 saddles from the same search were set against experiments, mostly for small molecules on silicon and metals, r²SCAN+rVV10's energy from the gas was off by 0.38 eV on average (70% of their mean size), and too low in 16. Against seven measured activation energies of eliminations from silanes, halodisilanes and germanes in the gas, r²SCAN+rVV10 with zero-point terms was off by 0.18 eV on average (8%), and missed our mark on the changes between like reactions (0.28 eV off, or about 100% of their mean size). On those molecules ωB97M-V (7%) and CCSD(T) (5%) met our marks. The highest step of one atom's removal didn't predict the measured activation energies of eight whole etches of Si and SiO₂, and missed our mark. Three of those, all by halogens or their atoms, had a stage for which no path to a stable product was found, and the other five were off by 0.8 eV on average (about 80%).", "In a random 44 steps with a whole barrier, a harder search from another seed moved that by a mean 0.04 eV (3%), and lowered no highest saddle by over 0.05 eV, but in two it found only a barrier 0.3 or 0.5 eV (5 or 48%) higher. Of eight with a partial or stray path, it lowered one by 1.05 eV (75% of those barriers' mean). Of 11 with no barrier, it gave a saddle in one. ", "Energies are electronic ones, extrapolated to no smearing, with no zero-point, thermal or entropy terms and no spin–orbit coupling. They hold for this slab and coverage, and the slab's size wasn't varied for this case."], "doubts": ["The alloy is one random arrangement, with each layer half Ge and every dimer Si–Ge, whereas Ge gathers at a real face."], "reacting_bonds": {"mechanism_searched": "The reacting Ge atom gains F, and the Si atom from which it parts gains H.", "site_and_mechanism": "directly", "bonds_to_form": ["Ge50–F81", "Si53–H82"], "bonds_to_break": ["F81–H82", "Ge50–Si53"]}, "outcome": "One saddle was found on the path.", "values": [{"quantity": "barrier", "definition": "The energy of the saddle less that of the adsorbed complex. The path itself starts 0.11 eV above the latter, and no barrier between those two was calculated.", "eV": {"r²SCAN+rVV10": 1.69, "HSE06-D3(BJ)": 1.72, "rev-vdW-DF2": 1.54, "RPBE": 1.56, "ωB97M-V": 1.86}, "agreement": "The slab's 4 methods with dispersion span 0.32 eV, or 19% of r²SCAN+rVV10's value.", "zero_point_term_to_add_eV": {"r²SCAN+rVV10": -0.08}}, {"quantity": "saddle's energy from the gas", "definition": "The energy of the saddle less that of the reactants apart. It's negative where the saddle lies below the gas's level.", "eV": {"r²SCAN+rVV10": 1.11, "HSE06-D3(BJ)": 1.26, "rev-vdW-DF2": 1.05, "RPBE": 1.45, "ωB97M-V": 1.29}, "agreement": "The slab's 4 methods with dispersion agree on the sign, and span 0.24 eV, or 22% of r²SCAN+rVV10's value. RPBE, without dispersion, has the same sign as r²SCAN+rVV10.", "zero_point_term_to_add_eV": {"r²SCAN+rVV10": -0.01}}, {"quantity": "reverse barrier", "definition": "The energy of the saddle less that of the path's end.", "eV": {"r²SCAN+rVV10": 1.98, "HSE06-D3(BJ)": 1.86, "rev-vdW-DF2": 1.73, "RPBE": 1.62, "ωB97M-V": 2.18}, "agreement": "The slab's 4 methods with dispersion span 0.45 eV, or 23% of r²SCAN+rVV10's value.", "zero_point_term_to_add_eV": {"r²SCAN+rVV10": -0.03}}, {"quantity": "adsorption energy", "definition": "The energy of the adsorbed complex less that of the reactants apart. It's negative where the gas binds, before it reacts. Only places near the reacting sites were searched.", "eV": {"r²SCAN+rVV10": -0.58, "HSE06-D3(BJ)": -0.46, "rev-vdW-DF2": -0.49, "RPBE": -0.11, "ωB97M-V": -0.56}, "agreement": "The slab's 4 methods with dispersion agree on the sign, and span 0.12 eV, or 21% of r²SCAN+rVV10's value. RPBE, without dispersion, has the same sign as r²SCAN+rVV10.", "zero_point_term_to_add_eV": {"r²SCAN+rVV10": 0.07}}, {"quantity": "reaction energy", "definition": "The energy of the path's end less that of the reactants apart. It's negative where the step releases energy. The product is the minimum in which this path ends, and may not be the lowest.", "eV": {"r²SCAN+rVV10": -0.87, "HSE06-D3(BJ)": -0.6, "rev-vdW-DF2": -0.68, "RPBE": -0.18, "ωB97M-V": -0.89}, "agreement": "The slab's 4 methods with dispersion agree on the sign, and span 0.29 eV, or 33% of r²SCAN+rVV10's value. RPBE, without dispersion, has the same sign as r²SCAN+rVV10.", "zero_point_term_to_add_eV": {"r²SCAN+rVV10": 0.02}}], "rate_constants": {"about": "log₁₀ of rates in s⁻¹ over one saddle at one site, by harmonic transition-state theory. Each takes its method's energies, and r²SCAN+rVV10's quantum vibrations of the atoms that the zero-point terms cover, with those under 50 cm⁻¹ raised to that. The spread is that of the methods with dispersion. It isn't the whole error, since tunnelling, other paths, anharmonic motion and the other atoms' entropy are left out. None is given where a barrier is too low for the theory, or from a molecule that the method binds by under 3kT. They haven't been checked against measurements, and aren't rates of growth or etching.", "tables": [{"of": "From the gas over the saddle. It's for a free site and an ideal gas at 1 Torr, and holds while adsorbed molecules mostly desorb again. None is given where they would mostly fill the site.", "rates": [{"celsius": 25, "log10_per_second": {"r²SCAN+rVV10": -15.4, "HSE06-D3(BJ)": -17.9, "rev-vdW-DF2": -14.4, "RPBE": -21.1, "ωB97M-V": -18.4}, "spread_in_decades": 4.0}, {"celsius": 250, "log10_per_second": {"r²SCAN+rVV10": -7.4, "HSE06-D3(BJ)": -8.9, "rev-vdW-DF2": -6.9, "RPBE": -10.7, "ωB97M-V": -9.2}, "spread_in_decades": 2.3}, {"celsius": 600, "log10_per_second": {"r²SCAN+rVV10": -3.1, "HSE06-D3(BJ)": -4.0, "rev-vdW-DF2": -2.8, "RPBE": -5.1, "ωB97M-V": -4.2}, "spread_in_decades": 1.4}]}, {"of": "From the adsorbed complex over the saddle. The molecule can desorb instead, so this doesn't rank gases by how readily they react.", "rates": [{"celsius": 25, "log10_per_second": {"r²SCAN+rVV10": -14.5, "HSE06-D3(BJ)": -15.1, "rev-vdW-DF2": -12.0, "RPBE": null, "ωB97M-V": -17.3}, "spread_in_decades": 5.3}, {"celsius": 250, "log10_per_second": {"r²SCAN+rVV10": -2.8, "HSE06-D3(BJ)": -3.1, "rev-vdW-DF2": -1.4, "RPBE": null, "ωB97M-V": -4.4}, "spread_in_decades": 3.0}, {"celsius": 600, "log10_per_second": {"r²SCAN+rVV10": 3.5, "HSE06-D3(BJ)": 3.3, "rev-vdW-DF2": 4.3, "RPBE": null, "ωB97M-V": 2.5}, "spread_in_decades": 1.8}]}, {"of": "Backwards from the path's end over the saddle.", "rates": [{"celsius": 25, "log10_per_second": {"r²SCAN+rVV10": -20.3, "HSE06-D3(BJ)": -18.2, "rev-vdW-DF2": -16.0, "RPBE": -14.2, "ωB97M-V": -23.7}, "spread_in_decades": 7.7}, {"celsius": 250, "log10_per_second": {"r²SCAN+rVV10": -6.0, "HSE06-D3(BJ)": -4.7, "rev-vdW-DF2": -3.5, "RPBE": -2.5, "ωB97M-V": -7.9}, "spread_in_decades": 4.4}, {"celsius": 600, "log10_per_second": {"r²SCAN+rVV10": 1.7, "HSE06-D3(BJ)": 2.4, "rev-vdW-DF2": 3.2, "RPBE": 3.8, "ωB97M-V": 0.6}, "spread_in_decades": 2.6}]}]}, "notes": ["A separate search over sites and conformers found no product of this equation alone that lies more than 0.05 eV below this path's."], "states": {"about": "All of these are r²SCAN+rVV10's, unless a key names another method. An atom's number is its place in the cell, and a bonded neighbour is any atom within about 1.3 times the sum of the covalent radii, which at a saddle can be a mere contact. Energies count from the surface before the step, with any arriving gas far away. An imaginary wavenumber is from DFT's curvature along a direction that the optimiser's model gave, so its size is a lower limit. Stiff vibrations are the harmonic ones above 1300 cm⁻¹, of the atoms around the reacting bonds alone. Bader's charges are left out where their basins were doubtful, and on a slab with covalent bonds between like atoms, where their signs can mislead. Löwdin's are on another scale, and are too positive by the electrons that their orbitals miss, as their mean shows. A slab's gap and edges are those of the whole thin slab at its k-points, surface states and underside included, so they aren't the material's own. Those points omit Γ, so they can overstate even the slab's gap, and serve only to compare states. Where a molecule has no bound empty level, its LUMO is a state of its box. The dipole is the whole cell's, and is positive where its positive end is on top.", "in_order": [{"state": "the surface before the step", "is": "a minimum", "lengths_Å": {"Ge50–Si53": 2.46}, "bonded_neighbours_Å": {"Ge50": "F74 1.74, Si47 2.40, Si42 2.41, Si53 2.46", "Si53": "F77 1.59, Ge46 2.38, Ge45 2.39, Ge50 2.46"}, "loewdin_charges_e": {"Ge50": 0.53, "Si53": 0.78, "mean of all atoms": 0.04}, "gap_eV": {"r²SCAN+rVV10": 1.4, "HSE06-D3(BJ)": 1.82}, "band_edges_from_the_vacuum_eV": {"r²SCAN+rVV10": {"highest_filled": -7.02, "lowest_empty": -5.61}, "HSE06-D3(BJ)": {"highest_filled": -7.36, "lowest_empty": -5.54}}, "dipole_e_Å": -1.38}, {"state": "the arriving gas", "is": "a molecule of HF", "lengths_Å": {"F81–H82": 0.92}, "stiff_vibrations_per_cm": [4095], "bonded_neighbours_Å": {"F81": "H82 0.92", "H82": "F81 0.92"}, "loewdin_charges_e": {"F81": -0.46, "H82": 0.53, "mean of all atoms": 0.04}, "homo_lumo_gap_eV": {"r²SCAN+rVV10": 9.73, "HSE06-D3(BJ)": 10.74}}, {"state": "the adsorbed complex", "is": "a minimum off the path, the lowest that was found with the gas whole, which may lie at another site", "energy_eV": -0.58, "lengths_Å": {"F81–H82": 0.95, "H82–F78": 1.66, "F81–Si43": 2.98}, "stiff_vibrations_per_cm": [3573], "bonded_neighbours_Å": {"Si43": "Si51 2.34, Si35 2.36, Si34 2.37, Ge54 2.39", "F78": "Ge54 1.79", "F81": "H82 0.95", "H82": "F81 0.95"}, "loewdin_charges_e": {"Si43": 0.01, "F78": -0.46, "F81": -0.46, "H82": 0.49, "mean of all atoms": 0.04}, "gap_eV": {"r²SCAN+rVV10": 1.4, "HSE06-D3(BJ)": 1.82}, "dipole_e_Å": -1.27}, {"state": "the path's start", "is": "a minimum", "energy_eV": -0.47, "lengths_Å": {"Ge50–F81": 3.06, "Si53–H82": 3.38, "F81–H82": 0.94, "Ge50–Si53": 2.47}}, {"state": "the saddle", "is": "a saddle", "energy_eV": 1.11, "lengths_Å": {"Ge50–F81": 2.08, "Si53–H82": 2.14, "F81–H82": 1.0, "Ge50–Si53": 3.15}, "angles_deg": {"H82–F81–Ge50": 84, "Si53–Ge50–F81": 69, "F81–H82–Si53": 161, "Ge50–Si53–H82": 45}, "imaginary_wavenumber_per_cm": 210, "stiff_vibrations_per_cm": [2462], "bonded_neighbours_Å": {"Ge50": "F74 1.77, F81 2.08, Si47 2.38, Si42 2.38", "Si53": "F77 1.61, Ge46 2.39, Ge45 2.40", "F81": "H82 1.00, Ge50 2.08", "H82": "F81 1.00"}, "loewdin_charges_e": {"Ge50": 0.76, "Si53": 0.55, "F81": -0.35, "H82": 0.39, "mean of all atoms": 0.04}, "gap_eV": {"r²SCAN+rVV10": 1.33, "HSE06-D3(BJ)": 1.75}, "dipole_e_Å": -1.23}, {"state": "the path's end", "is": "a minimum", "energy_eV": -0.87, "lengths_Å": {"Ge50–F81": 1.73, "Si53–H82": 1.47, "F81–H82": 2.43, "Ge50–Si53": 4.18}, "stiff_vibrations_per_cm": [2273], "bonded_neighbours_Å": {"Ge50": "F81 1.73, F74 1.75, Si47 2.38, Si42 2.39", "Si53": "H82 1.47, F77 1.61, Ge46 2.38, Ge45 2.38", "F81": "Ge50 1.73", "H82": "Si53 1.47"}, "loewdin_charges_e": {"Ge50": 1.04, "Si53": 0.88, "F81": -0.47, "H82": -0.03, "mean of all atoms": 0.04}, "gap_eV": {"r²SCAN+rVV10": 1.42, "HSE06-D3(BJ)": 1.84}, "dipole_e_Å": -1.3}]}, "structures": {"about": "Positions in Å of the reacting groups and the atoms that hold them, with the vacuum along +z. The minima and saddles are r²SCAN+rVV10's. The slab is periodic in its plane, so two bonded atoms may be printed a cell apart.", "the path's start": "Si42 6.97 6.86 13.87; Ge45 9.66 4.23 13.88; Ge46 12.36 6.95 13.93; Si47 9.77 9.64 13.91; Ge50 8.82 7.79 15.11; Si53 10.56 6.03 15.18; F74 8.32 8.34 16.68; F77 11.06 5.60 16.62; F81 8.36 5.51 17.11; H82 8.40 4.60 17.33", "the saddle": "Si42 6.90 6.79 13.78; Ge45 9.70 4.25 13.88; Ge46 12.33 6.92 13.97; Si47 9.83 9.71 13.86; Ge50 8.37 8.22 15.00; Si53 10.57 5.98 15.30; F74 7.19 9.37 15.65; F77 11.26 5.25 16.56; F81 8.69 7.76 17.01; H82 9.36 7.11 16.66", "the path's end": "Si42 6.90 6.82 13.80; Ge45 9.67 4.21 13.85; Ge46 12.37 6.94 13.95; Si47 9.80 9.72 13.87; Ge50 8.23 8.36 15.04; Si53 11.17 5.39 15.29; F74 7.05 9.50 15.68; F77 12.27 4.28 15.66; F81 8.89 7.63 16.47; H82 10.58 5.90 16.54"}, "run_times": ["r²SCAN+rVV10 relaxation, with the learned potential PET-MAD choosing the steps, 8 runs (80 to 82 atoms): 42 to 161 s each on 16 vCPUs (AMD EPYC, Intel Xeon).", "r²SCAN+rVV10 single point, with a search for lower electronic states, 11 runs (80 to 82 atoms): 64 to 284 s each on 16 vCPUs (AMD EPYC, Intel Xeon).", "search for the step's paths with the learned potential PET-MAD and D3(BJ) (82 atoms): 2,114 s on 16 vCPUs (AMD EPYC).", "starts for a second search with the learned potential PET-MAD and D3(BJ) (82 atoms): 233 s on 8 vCPUs (AMD EPYC).", "searches for saddles and their ends with a learned potential, and not DFT (82 atoms): 52 s on one shared H100.", "single points on a second search's paths with the learned potential PET-MAD and D3(BJ) (82 atoms): 34 s on 4 vCPUs (AMD EPYC).", "r²SCAN+rVV10 relaxation of a molecule in the DFT code, with the learned potential PET-MAD choosing the steps (2 atoms): 11 s on 8 vCPUs (AMD EPYC).", "r²SCAN+rVV10 single point of a molecule in the DFT code, with a search for lower electronic states (2 atoms): 17 s on 8 vCPUs (AMD EPYC).", "r²SCAN+rVV10 search for saddles and their ends in the DFT code, with the learned potential PET-MAD choosing the steps (82 atoms): 709 s on 16 vCPUs (Intel Xeon).", "search for the lowest product with the learned potential PET-MAD and D3(BJ) (82 atoms): 139 s on 16 vCPUs (AMD EPYC).", "first guesses at the step's saddles with the learned potential PET-MAD and D3(BJ) (82 atoms): 225 s on 16 vCPUs (AMD EPYC).", "relaxations with a learned potential, and not DFT (82 atoms): 26 s on one shared H100.", "checks of the proposed structures with the learned potential PET-MAD and D3(BJ) (82 atoms): 16 s on 8 vCPUs (AMD EPYC).", "rev-vdW-DF2 single point of a molecule in the DFT code, with a search for lower electronic states (2 atoms): 9 s on 8 vCPUs (AMD EPYC).", "RPBE single point of a molecule in the DFT code, with a search for lower electronic states (2 atoms): 6 s on 8 vCPUs (AMD EPYC).", "HSE06-D3(BJ) single point of a molecule in the DFT code, with a search for lower electronic states (2 atoms): 12 s on 8 vCPUs (AMD EPYC).", "ωB97M-V single point of a molecule in the DFT code, with a search for lower electronic states (2 atoms): 30 s on 8 vCPUs (AMD EPYC).", "rev-vdW-DF2 single point, with a search for lower electronic states (80 atoms): 61 s on 16 vCPUs (AMD EPYC).", "RPBE single point, with a search for lower electronic states (80 atoms): 67 s on 16 vCPUs (AMD EPYC).", "HSE06-D3(BJ) single point, with a search for lower electronic states (80 atoms): 24 s on one H200.", "ωB97M-V single point, with a search for lower electronic states (80 atoms): 57 s on one H200.", "rev-vdW-DF2 single points on 3 structures in the DFT code, with a search for lower electronic states (82 atoms): 167 s on 16 vCPUs (AMD EPYC).", "RPBE single points on 3 structures in the DFT code, with a search for lower electronic states (82 atoms): 177 s on 16 vCPUs (AMD EPYC).", "HSE06-D3(BJ) single points on 3 structures in the DFT code, with a search for lower electronic states (82 atoms): 55 s on one H100.", "ωB97M-V single points on 3 structures in the DFT code, with a search for lower electronic states (82 atoms): 174 s on one H100.", "r²SCAN+rVV10 force constants by finite differences in the DFT code, 4 runs (80 to 82 atoms): 453 to 714 s each on 16 vCPUs (AMD EPYC).", "r²SCAN+rVV10 force constants by finite differences in the DFT code (2 atoms): 25 s on 8 vCPUs (AMD EPYC)."]}